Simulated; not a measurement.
{"formula": "NaZn(CO3)2", "space_group": "R-3", "property": "band gap", "method": {"name": "HSE06, without phonons or spin–orbit coupling", "program": "dft", "known_error": "In our tests HSE06 and r²SCAN disagreed on which magnets are half-metals, as on Co₂MnSi and Co₂FeSi, and we have no test of one spin's gap against measurement."}, "notes": ["HSE06 exaggerates a metal's splitting of the spins, and can make a half-metal of one that really has no such gap, or no moments.", "The calculation keeps the crystal's symmetry, so it could miss a gap that needs orbitals or charges to order, or atoms to pair.", "The remaining notes are on the crystal's structure and ground state.", "r²SCAN can give a metal moments that are too large, or that the real one lacks, and can choose the wrong order."], "caution": "The crystal's structure or ground state is in some doubt; see the notes after the results.", "values": {"band_gap_eV": 0.0, "gap_of_one_spin_eV": 6.97, "sizes_of_the_largest_moments_within_atomic_spheres_μB": {"O": 0.11}}, "structure": {"cell": {"a": 4.754, "c": 16.287}, "sites": [["Na", "3a", 0, 0, 0], ["Zn", "3b", 0, 0, 0.5], ["C", "6c", 0, 0, 0.24], ["O", "18f", 0.0226, 0.2792, 0.241]], "relaxed_in": "r²SCAN", "starting_structure": "a calculated one from the Alexandria database"}, "ground_state": {"method": "r²SCAN", "program": "dft", "energy_above_hull_meV_per_atom": 57, "band_gap_eV": 0.0, "magnetic_order": "ferromagnetic", "kind_of_order_is_decided_in_this_method": false}, "notes_on_the_results": {"notes": ["It is a half-metal in HSE06: the majority spin has a gap of 6.97 eV, with the Fermi level about 1.1 eV above the gap's lower edge.", "In r²SCAN it is a half-metal too.", "The remaining notes are on the crystal's structure and ground state.", "The magnetic order is undecided, since a rougher run with opposed spins, which are slight within the atomic spheres, ended near or below parallel spins and wasn't followed up.", "The crystal's carriers and moments are those of holes in its anions' p bands. A functional without exact exchange spreads such holes too far, and so can a hybrid on the same symmetric structure. A real crystal would probably trap them, on single anions or in bonds between two, and not be a magnetic metal."]}, "run_times": {"this_property": ["HSE06 single point with band energies (10 atoms, 196 k-points, bands at 4 k-points, spin-polarised): 58 s on 16 vCPUs (Intel Xeon)."]}}